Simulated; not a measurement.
{"formula": "VSb3(PO4)6", "space_group": "P1", "property": "surface energy and band edges", "of": {"face": "(1 0 1)", "terminations": ["O, with SbO2 at 0.22 Å beneath it as cut", "O, with VO2 at 0.19 Å beneath it as cut"]}, "method": {"name": "r²SCAN+U (U = 1 eV on V) on a slab", "program": "dft"}, "notes": ["The cut breaks 6.0 Sb–O (1.96 Å) and 2.0 V–O (1.98 Å) bonds per nm², for the two new faces together.", "The slab's two sides differ, so its energy and stress are their means, and any pair of numbers is in the order of the terminations.", "In the slab, the orbitals that have a U started from the crystal's own filling. The free atoms were slightly shaken. The outer ions' other fillings weren't searched, and one may lie lower.", "The slab is bare and stoichiometric. A learned potential (PET-OMat) chose its cut and starting positions, from which r²SCAN+U relaxed it, with its middle held.", "The values leave out spin–orbit coupling.", "The remaining notes are on the crystal's structure and ground state.", "In our tests on oxides, the gap in r²SCAN with a U missed measured ones by 0.5 eV on average, and was about as often too wide as too narrow.", "r²SCAN+U can choose the wrong magnetic order, or give one to a crystal that really has none.", "With a U, an order of the d orbitals can distort a crystal far more than it really does."], "caution": "Some of these results are doubtful; see the notes after them.", "values": {"mean_surface_energy_J_per_m2": null, "ionisation_energy_eV": null, "electron_affinity_eV": null}, "structure": {"cell": {"a": 8.294, "b": 8.297, "c": 8.869, "alpha": 117.85, "beta": 90.01, "gamma": 119.97}, "sites": [["V", "1a", 0, 0, 0], ["Sb", "1a", 0.207, 0.4169, 0.6265], ["Sb", "1a", 0.5064, 0.0146, 0.5234], ["Sb", "1a", 0.7136, 0.4292, 0.1452], ["P", "1a", 0.1026, 0.5003, 0.3243], ["P", "1a", 0.3151, 0.2146, 0.8228], ["P", "1a", 0.3944, 0.2181, 0.3231], ["P", "1a", 0.6065, 0.9228, 0.8233], ["P", "1a", 0.8215, 0.9262, 0.3225], ["P", "1a", 0.8972, 0.5049, 0.8224], ["O", "1a", 0.0174, 0.0939, 0.4777], ["O", "1a", 0.033, 0.4225, 0.7749], ["O", "1a", 0.0559, 0.3007, 0.1537], ["O", "1a", 0.0747, 0.4617, 0.4807], ["O", "1a", 0.1182, 0.1014, 0.8429], ["O", "1a", 0.2429, 0.0915, 0.15], ["O", "1a", 0.3156, 0.6946, 0.3733], ["O", "1a", 0.3365, 0.0354, 0.6746], ["O", "1a", 0.3484, 0.3841, 0.7747], ["O", "1a", 0.3763, 0.0557, 0.3737], ["O", "1a", 0.3811, 0.4014, 0.4774], ["O", "1a", 0.3889, 0.7389, 0.7761], ["O", "1a", 0.4806, 0.3534, 0.9989], ["O", "1a", 0.6022, 0.342, 0.3103], ["O", "1a", 0.6365, 0.9748, 0.6745], ["O", "1a", 0.6433, 0.1258, 0.9992], ["O", "1a", 0.6765, 0.9942, 0.3726], ["O", "1a", 0.6967, 0.3352, 0.6737], ["O", "1a", 0.7372, 0.7055, 0.3097], ["O", "1a", 0.7399, 0.859, 0.8425], ["O", "1a", 0.8481, 0.9055, 0.1501], ["O", "1a", 0.8699, 0.5141, 0.9981], ["O", "1a", 0.9664, 0.5717, 0.3103], ["O", "1a", 0.9825, 0.7221, 0.8435]], "relaxed_in": "r²SCAN+U (U = 1 eV on V)", "starting_structure": "a calculated one from the Alexandria database", "slab": {"atoms": 102, "thickness_A": 13.3, "surface_cell": {"a": 8.3, "b": 12.14, "gamma": 90.0}}}, "ground_state": {"method": "r²SCAN+U", "program": "dft", "energy_above_hull_meV_per_atom": 0, "magnetic_order": "ferromagnetic", "kind_of_order_is_decided_in_this_method": false}, "notes_on_the_results": {"notes": ["Those differ slightly, which adds to the error of any difference between the runs, and can by itself fail a check.", "The slab, or the cell that it's set against, may not have kept the crystal's state of spins and orbitals, since the slab has under a quarter of that cell's gap. So its figures are unreliable, and none is given as a value.", "The remaining notes are on the crystal's structure and ground state.", "The crystal's structure is within 0.1 Å of space group R3.", "The crystal's relaxation began in space group R3 with 34 atoms in the primitive cell, and didn't keep that symmetry.", "The magnetic order is undecided, since the lowest states are too close to rank with confidence. The spins lie 8.3 Å or more apart and hardly couple, so they would be paramagnetic at all but the lowest temperatures."], "on_the_method": {"known_error": "None applies, since it gives no value."}}, "run_times": {"this_property": ["The learned potential PET-OMat, first guess at the structure, which DFT may not use (34 atoms): 19 s on 4 vCPUs (AMD EPYC).", "The learned potential PET-OMat, screening and relaxations of candidate slabs, 6 runs: from 9 s (at most 96 atoms) to 14 min (at most 200 atoms, 12 faces) on 16 vCPUs, summing to 27 min.", "r²SCAN+U single point, 15 runs (spin-polarised): from 18 s (34 atoms, 36 k-points) to 23 min (102 atoms, 49 k-points, cell with vacuum) on 16 vCPUs, summing to 1.8 h.", "r²SCAN+U single point (170 atoms, 35 k-points, spin-polarised, cell with vacuum): 57 min on 32 vCPUs (Intel Xeon).", "r²SCAN+U single point, with its SCF unconverged (102 atoms, 9 k-points, spin-polarised, cell with vacuum): 51 min on 16 vCPUs (Intel Xeon).", "r²SCAN+U single point, with its SCF unconverged (170 atoms, 6 k-points, spin-polarised, cell with vacuum): 57 min on 32 vCPUs (Intel Xeon).", "r²SCAN+U single point, unfinished (102 atoms, 9 k-points, spin-polarised, cell with vacuum): 6.3 h on 32 vCPUs (Intel Xeon).", "r²SCAN+U relaxation in a fixed cell, 5 runs (spin-polarised): from 1.9 min (34 atoms, 36 k-points, 6 steps) to 7.8 min (68 atoms, 25 k-points, cell with vacuum, 2 steps) on 16 vCPUs, summing to 21 min.", "r²SCAN+U single point, out of memory (170 atoms, 6 k-points, spin-polarised, cell with vacuum): 14 s on 32 vCPUs (Intel Xeon).", "r²SCAN+U single point (170 atoms, 6 k-points, spin-polarised, cell with vacuum): 81 min on 32 vCPUs (Intel Xeon).", "r²SCAN+U single point with band energies (34 atoms, 3×3×3 k-mesh, bands at 1 k-point, spin-polarised): 31 s on 16 vCPUs (Intel Xeon).", "HSE06 single point with band energies (34 atoms, 3×3×3 k-mesh, bands at 3 k-points, spin-polarised): 3.1 min on 32 vCPUs (Intel Xeon).", "Together these used 361 vCPU-hours.", "These runs were for 5 cuts of its faces together."]}}